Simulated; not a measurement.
{"formula": "Sr3Cr2MoO9", "space_group": "P-3m1", "property": "altermagnetism and spin splitting", "method": {"name": "r²SCAN+U (U = 1 eV on Cr and 2.7 eV on Mo)", "program": "dft", "known_error": "Its classing of a given order agreed with a second analysis for all 137 antiferromagnets in our tests, so it is as sure as the calculated order and structure."}, "notes": ["In the calculated order, spins are opposed in all of the Cr–Cr pairs at 3.85 Å and in none at 5.51 Å. The real crystal's pattern can be another.", "The remaining notes are on the crystal's structure and ground state.", "In our tests on oxides, the gap in r²SCAN with a U missed measured ones by 0.5 eV on average, and was about as often too wide as too narrow.", "r²SCAN+U can choose the wrong magnetic order, or give one to a crystal that really has none."], "structure": {"cell": {"a": 5.507, "c": 6.773}, "sites": [["Sr", "1a", 0, 0, 0], ["Sr", "2d", "1/3", "2/3", 0.3117], ["Cr", "2d", "1/3", "2/3", 0.8397], ["Mo", "1b", 0, 0, 0.5], ["O", "3e", 0.5, 0, 0], ["O", "6i", 0.1638, 0.8362, 0.6627]], "relaxed_in": "r²SCAN+U (U = 1 eV on Cr and 2.7 eV on Mo)", "starting_structure": "a calculated one from the Alexandria database"}, "values": {"is_altermagnet": false, "largest_spin_moment_within_a_sphere_μB": 2.27}, "ground_state": {"method": "r²SCAN+U", "program": "dft", "energy_above_hull_meV_per_atom": 0, "magnetic_order": "antiferromagnetic"}, "notes_on_the_results": {"notes": ["It isn't an altermagnet, since an inversion takes one spin's atoms to the other's, which makes the two spins' bands the same at every k-point. None of the orders that were searched is one."]}}